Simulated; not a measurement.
{"formula": "CsTbCdSe3", "space_group": "Cmcm", "property": "orbital make-up of the electronic states", "method": {"name": "r²SCAN+rVV10, with Löwdin's projections of the states", "program": "our DFT code", "known_error": "In our tests on 61 crystals, our DFT code and VASP agreed within 0.05 eV on a centre and 1 point on a share nine times in ten, but another choice of orbitals often changes a share by 10 to 60% of itself, and typically moves a centre by 0.1 eV, or by 0.3 for an early metal's d and 0.7 for a metal's p."}, "notes": ["Our DFT code projects the states on free atoms' orbitals, made orthogonal by Löwdin's method, and our own script averages over energy, so counts and shares are approximate.", "A shell's centre is the mean energy of the middle 80% of its filled states, over all its element's atoms, and its marks are the means around their 10% and 90% points. Its count includes its share of the bonds, so a formally empty shell has one too.", "In our tests against measurement (in arXiv:1505.05245 and arXiv:2007.11150), r²SCAN put the d states of Zn and Cd 1.6 to 3.2 eV too high.", "Energies are from the valence-band top, and states are counted down to −17 eV. A shell may have gaps between its marks, so its centre is a mean and needn't be a level. Weight in a distant band can pull a mark far out, and the centre too.", "The shares of the highest filled and the lowest empty state are means over any states that are degenerate with them. Those within 0.3 eV can differ, since a flatter band nearby can outweigh that state.", "The rest of the states lies in shells that aren't named, such as most elements' outer s, or in no orbital, as between the atoms. Most metals' empty p shells aren't projected on, so their neighbours' counts and shares take in part of that weight.", "The empty d shell of Cs isn't projected on, so the other atoms' shares take in part of that weight.", "The d shell of Tb is wide enough to take in part of the neighbours' states, so its weight in the filled states can be too high.", "These states are calculated without spin–orbit coupling, which would split Cs 5p and Se 4p.", "The remaining notes are on the crystal's structure and ground state.", "Tb is calculated as trivalent, with its 4f electrons held in the core, so their moment and levels are left out. Its PAW file is pslibrary's, regenerated with an added f projector that was set by agreement with VASP.", "The gap in r²SCAN+rVV10 is usually too narrow, but the 4f levels that are left out, above all Pr's and Tb's, can really lie inside a wide gap, and make the real one narrower still."], "structure": {"cell": {"a": 4.254, "b": 15.818, "c": 11.094}, "sites": [["Cs", "4c", 0, 0.257, 0.25], ["Tb", "4a", 0, 0, 0], ["Cd", "4c", 0, 0.5427, 0.25], ["Se", "4c", 0, 0.9405, 0.25], ["Se", "8f", 0, 0.3787, 0.5449]], "relaxed_in": "r²SCAN+rVV10", "starting_structure": "a measured one from the Crystallography Open Database"}, "values": {"filled_shells": {"Cs 5p": {"electrons_per_atom": 6.0, "centre_eV": -7.91, "lower_mark_eV": -8.3, "upper_mark_eV": -7.7}, "Tb 5d": {"electrons_per_atom": 1.9, "centre_eV": null, "lower_mark_eV": null, "upper_mark_eV": -1.1}, "Cd 4d": {"electrons_per_atom": 10.0, "centre_eV": -8.06, "lower_mark_eV": -8.3, "upper_mark_eV": -7.8}, "Se 4p": {"electrons_per_atom": 4.9, "centre_eV": -1.63, "lower_mark_eV": -3.4, "upper_mark_eV": -0.5}}, "shares_within_0.3_eV_of_the_valence_band_top_percent": {"Se 4p": 95, "Tb 5d": 1, "Cd 4d": 1, "the rest": 2}, "shares_within_0.3_eV_of_the_conduction_band_bottom_percent": {"Tb 5d": 67, "Se 4p": 8, "the rest": 24}, "shares_of_the_highest_filled_state_percent": {"Se 4p": 97, "Cd 4d": 2, "the rest": 1}, "shares_of_the_lowest_empty_state_percent": {"Tb 5d": 68, "Se 4p": 5, "the rest": 26}}, "ground_state": {"method": "r²SCAN+rVV10", "program": "our DFT code", "energy_above_hull_meV_per_atom": 0, "magnetic_order_without_4f_moments": "none"}, "notes_on_the_results": {"notes": ["Part of Tb 5d lies far down, among the s bands, which pull its lower mark down to −10.9 eV, and can pull its centre too, which comes out at −2.86 eV, so neither is given as a value.", "The highest energy at which Cs 5p holds most of the states is −7.62 eV, and the next band begins 2.95 eV above that."]}, "run_times": {"this_property": ["Our DFT code, r²SCAN+rVV10 single point with density of states (12 atoms, 108 k-points, 980-point k-mesh for the density of states): 54 s on 16 vCPUs (AMD EPYC)."]}}